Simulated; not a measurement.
{"formula": "SrHfS3", "space_group": "P2_1/m", "property": "effective masses", "method": {"name": "r²SCAN without spin–orbit coupling or phonons, as the bare bands' conductivity masses, averaged over each edge's carriers at 300 K", "program": "The DFT code and BoltzTraP2 26.3.1", "known_error": "In our tests against HSE06 with spin–orbit coupling, r²SCAN's mean masses were 8% off for the electrons of 12 semiconductors and 13% off for the holes of nine, which were mostly too light."}, "notes": ["A carrier's mass is the harmonic mean over directions.", "The distance to the next band is the least at one k-point, among the states within 0.1 eV of the edge.", "Coordinates of k are in the reciprocal axes of the conventional cell.", "The remaining notes are on the crystal's structure and ground state.", "The gap in r²SCAN is typically 20 to 30% too narrow, by our tests."], "caution": "The crystal's structure or ground state is in some doubt; see the notes after the results.", "values": {"electron_mass_mₑ": 0.56, "electron_masses_by_direction_mₑ": {"along b": 0.31, "at 3° from a": 0.52, "at 3° from the normal to the ab plane": 5.1}, "electron_density_of_states_mass_mₑ": 0.84, "effective_density_of_conduction_states_at_300_K_per_cm3": 1.9e+19, "conduction_bottom_at": "Γ", "distance_to_the_next_conduction_band_eV": 0.34, "hole_mass_mₑ": 1.0, "hole_masses_by_direction_mₑ": {"along c": 0.65, "along b": 0.99, "normal to the bc plane": 2.7}, "hole_density_of_states_mass_mₑ": 1.7, "effective_density_of_valence_states_at_300_K_per_cm3": 5.7e+19, "valence_top_at": "zone-boundary point k = (0.5, 0, −0.5)", "distance_to_the_next_valence_band_eV": 0.14}, "structure": {"cell": {"a": 7.325, "b": 3.79, "c": 9.192, "beta": 106.34}, "sites": [["Sr", "2e", 0.2487, 0.25, 0.1826], ["Hf", "2e", 0.8119, 0.25, 0.3252], ["S", "2e", 0.4168, 0.25, 0.6724], ["S", "2e", 0.8063, 0.25, 0.065], ["S", "2e", 0.9257, 0.25, 0.6259]], "relaxed_in": "r²SCAN", "starting_structure": "a calculated one from the Alexandria database"}, "ground_state": {"method": "r²SCAN", "program": "dft", "energy_above_hull_meV_per_atom": 68, "magnetic_order": "none"}, "notes_on_the_results": {"notes": ["The remaining notes are on the crystal's structure and ground state.", "The crystal lies 68 meV per atom above another structure of this formula, one from OQMD in space group Pnma."]}, "run_times": {"this_property": ["r²SCAN single point with band energies (10 atoms, 36 k-points, bands at 64 k-points): 20 s on 4 vCPUs (Intel Xeon).", "r²SCAN single point with band energies, 5 runs (10 atoms, 36 k-points): from 7 s (bands at 127 k-points) to 17 s (bands at 260 k-points) on 16 vCPUs (Intel Xeon), summing to 65 s.", "BoltzTraP2, band interpolation and Boltzmann transport (10 atoms, 5 bands, 670 irreducible k-points): 28 s on 4 vCPUs (AMD EPYC).", "Together these used 21 vCPU-minutes."]}}